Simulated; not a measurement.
{"formula": "Li3VO4·8H2O", "space_group": "P1", "property": "effective masses", "method": {"name": "r²SCAN+rVV10 without spin–orbit coupling or phonons, as the bare bands' conductivity masses, averaged over each edge's carriers at 300 K", "program": "The DFT code and BoltzTraP2 26.3.1"}, "notes": ["A carrier's mass is the harmonic mean over directions.", "The distance to the next band is the least at one k-point, among the states within 0.1 eV of the edge.", "A density-of-states mass gives the effective density of states at 300 K, and can lie under the conductivity mass where a band isn't parabolic.", "Values are capped at 50 mₑ. A heavier mass is only rough, and the interpolation's noise can make it far too light.", "Coordinates of k are in the reciprocal axes of the conventional cell.", "The remaining notes are on the crystal's structure and ground state.", "In a chromate or an alkali metal's vanadate, the gap in r²SCAN+rVV10 can be too wide, as four were by 15 to 23% in our tests."], "caution": "Some of these results are doubtful; see the notes after them.", "values": {"electron_mass_mₑ": 24, "electron_masses_by_direction_mₑ": {"at 2° from b": 11, "at 3° from a": 39, "at 3° from the normal to the ab plane": "over 50"}, "electron_density_of_states_mass_mₑ": 20, "effective_density_of_conduction_states_at_300_K_per_cm3": 2.2e+21, "conduction_bottom_at": "zone-boundary point k = (0.5, 0.5, 0.5)", "distance_to_the_next_conduction_band_eV": 0.0, "hole_mass_mₑ": 24, "hole_masses_by_direction_mₑ": {"at 4° from c": 12, "at 5° from the normal to the ac plane": 35, "at 3° from a": "over 50"}, "hole_density_of_states_mass_mₑ": 18, "effective_density_of_valence_states_at_300_K_per_cm3": 1.9e+21, "valence_top_at": "zone-boundary point k = (0.5, 0.5, 0)", "distance_to_the_next_valence_band_eV": 0.01}, "structure": {"cell": {"a": 5.859, "b": 6.448, "c": 7.229, "alpha": 88.92, "beta": 89.54, "gamma": 88.95}, "sites": [["Li", "1a", 0, 0, 0], ["Li", "1a", 0.0929, 0.6165, 0.4833], ["Li", "1a", 0.5005, 0.1096, 0.7679], ["V", "1a", 0.5861, 0.4913, 0.2692], ["O", "1a", 0.0109, 0.4978, 0.7251], ["O", "1a", 0.0135, 0.911, 0.4967], ["O", "1a", 0.0862, 0.1641, 0.2063], ["O", "1a", 0.0871, 0.7135, 0.0332], ["O", "1a", 0.166, 0.1067, 0.7874], ["O", "1a", 0.4223, 0.5956, 0.4433], ["O", "1a", 0.523, 0.6169, 0.0643], ["O", "1a", 0.523, 0.2338, 0.25], ["O", "1a", 0.5633, 0.9733, 0.5354], ["O", "1a", 0.5668, 0.4042, 0.7547], ["O", "1a", 0.6655, -0.0041, 0.9816], ["O", "1a", 0.8719, 0.5117, 0.3106], ["H", "1a", 0.0373, 0.5794, 0.8374], ["H", "1a", 0.0469, 0.9996, 0.3866], ["H", "1a", 0.1147, 0.0334, 0.6757], ["H", "1a", 0.1188, 0.2533, 0.7661], ["H", "1a", 0.2513, 0.1968, 0.2172], ["H", "1a", 0.2521, 0.6789, 0.0523], ["H", "1a", 0.4992, 0.482, 0.6482], ["H", "1a", 0.4997, 0.8379, 0.5005], ["H", "1a", 0.538, 0.486, 0.8683], ["H", "1a", 0.541, 0.0693, 0.4269], ["H", "1a", 0.6115, 0.0846, 0.086], ["H", "1a", 0.6153, 0.8529, 0.0143], ["H", "1a", 0.8461, 0.9268, 0.5139], ["H", "1a", 0.8467, 0.4645, 0.73], ["H", "1a", 1.0018, 0.2916, 0.2442], ["H", "1a", 1.0032, 0.6399, 0.1337]], "relaxed_in": "r²SCAN+rVV10", "starting_structure": "a calculated one from the Materials Project"}, "ground_state": {"method": "r²SCAN+rVV10", "program": "dft", "energy_above_hull_meV_per_atom": 0, "magnetic_order": "none"}, "notes_on_the_results": {"notes": ["The conduction band comes within 0.02 eV of its bottom at the zone-boundary point k = (0.5, 0.5, 0) too.", "Electrons, whose edge lies at the zone-boundary point k = (0.5, 0.5, 0.5): 11.2 mₑ at 2° from b, 39.0 at 3° from a and 92 at 3° from the normal to the ab plane, with a harmonic mean of 23.9. Their band comes within 0.02 eV of that edge at the zone-boundary point k = (0.5, 0.5, 0), where the gap counts as direct. Their density-of-states mass, with all bands and valleys, is 19.9 mₑ. At the edge's own wavevector, the next band lies 0.05 eV higher. Among the states within 0.1 eV of the edge, that vertical distance falls to zero.", "Holes, whose edge lies at the zone-boundary point k = (0.5, 0.5, 0): 11.6 mₑ at 4° from c, 34.7 at 5° from the normal to the ac plane and 85 at 3° from a, with a harmonic mean of 23.6. Their density-of-states mass, with all bands and valleys, is 18.0 mₑ. At the edge's own wavevector, the next band lies 0.07 eV lower. Among the states within 0.1 eV of the edge, that vertical distance falls to about 0.01 eV."], "on_the_method": {"known_error": "We have no test on bands as narrow as its electrons' and holes', whose masses depend strongly on the functional, and whose real carriers often hop as small polarons."}}, "run_times": {"this_property": ["r²SCAN+rVV10 single point with band energies, 4 runs (32 atoms, 36 k-points): from 15 s (bands at 98 k-points) to 29 s (bands at 320 k-points) on 16 vCPUs (AMD EPYC), summing to 94 s.", "BoltzTraP2, band interpolation and Boltzmann transport (32 atoms, 5 bands, 360 irreducible k-points): 5 s on 4 vCPUs (AMD EPYC).", "Together these used 25 vCPU-minutes."]}}